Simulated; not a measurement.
{"formula": "Sr5CaSe6", "space_group": "C2/m", "property": "spin–orbit splittings at the band edges", "method": {"name": "r²SCAN with spin–orbit coupling", "program": "dft", "known_error": "In our tests on 11 semiconductors with no atom heavier than tellurium, r²SCAN's split-off energies were typically 5% under the measured ones (in Carrier and Wei, arXiv:cond-mat/0403409), while its gaps are usually too narrow, and its spin splittings have had only one test against measurement (Sakano et al., arXiv:1205.3005)."}, "notes": ["The bands, and so the gap, were made self-consistent with spin–orbit coupling, with no atom moved.", "The crystal has an inversion, which with time reversal keeps every level twofold, so no band's spins are split.", "Coordinates of k are in the reciprocal axes of the conventional cell.", "The remaining notes are on the crystal's structure and ground state.", "The gap in r²SCAN+rVV10 is typically 20 to 30% too narrow, by our tests."], "values": {"r²SCAN_gap_without_the_coupling_eV": 2.61, "r²SCAN_gap_with_the_coupling_eV": 2.48, "valence_top_at": "Γ", "conduction_bottom_at": "zone-boundary point k = (0, 1, 0)", "valence_split_off_energy_eV": 0.4, "valence_spin_splitting_meV": 0, "valence_spin_splitting_coefficient_α_eV_Å": 0, "conduction_spin_splitting_meV": 0, "conduction_spin_splitting_coefficient_α_eV_Å": 0}, "structure": {"cell": {"a": 7.581, "b": 13.13, "c": 7.579, "beta": 109.49}, "sites": [["Sr", "2a", 0, 0, 0], ["Sr", "4g", 0, 0.3324, 0], ["Sr", "4h", 0, 0.1665, 0.5], ["Ca", "2d", 0, 0.5, 0.5], ["Se", "4i", 0.256, 0, 0.7455], ["Se", "8j", 0.2449, 0.3369, 0.7457]], "relaxed_in": "r²SCAN+rVV10", "starting_structure": "a calculated one from the Alexandria database"}, "ground_state": {"method": "r²SCAN+rVV10", "program": "dft", "energy_above_hull_meV_per_atom": 8, "magnetic_order": "none"}, "notes_on_the_results": {"notes": ["Without the coupling, the valence edge at Γ has three levels within 2.4 meV. With it, the second pair of levels there lies 1.4 meV lower than the first, and the third 400 meV lower. That fits one threefold level which the crystal field has split, with a split-off energy of 399 meV, though the levels' orbitals weren't examined.", "Without the coupling, the conduction edge isn't a threefold level that lies clear of the other bands, so it gets no split-off energy."]}, "run_times": {"this_property": ["r²SCAN single point, 2 runs (12 atoms): 10 s (3×3×3 k-mesh) and 26 s (5×5×5 k-mesh) on 4 vCPUs (AMD EPYC).", "r²SCAN single point with band energies (12 atoms, 3×3×3 k-mesh, bands at 77 k-points): 17 s on 16 vCPUs (AMD EPYC).", "r²SCAN single point with band energies (12 atoms, 3×3×3 k-mesh, bands at 27 k-points): 16 s on 4 vCPUs (AMD EPYC).", "r²SCAN+SOC single point with band energies (12 atoms, 3×3×3 k-mesh, with a search for the band edges over many further k-points): 12 s on 16 vCPUs (AMD EPYC).", "Together these used 11 vCPU-minutes."]}}